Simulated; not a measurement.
{"formula": "CeNiZn", "space_group": "P-62m", "property": "optical response and colour of a metal", "method": {"name": "r²SCAN", "program": "dft", "known_error": "In our tests on 21 metals, its reflectance near 633 nm missed the measured one by 4 percentage points in the median, but by 19 to 28 in copper, TiN and AuAl₂, and in an earlier test by 38 in VN."}, "notes": ["The spectrum is that of independent particles, without local fields or spin–orbit coupling. The free electrons' damping isn't calculated, but taken as 0.1 eV. The transitions between bands are smeared by 0.1 eV, and their lifetimes, which would smooth peaks and dips, are left out.", "A reflectance is a flat surface's at normal incidence, and the colour is that of its mirror reflection in daylight. They and ε are means over polarisations. The film is free-standing and has that mean ε, and the sunlight is AM1.5G. The sphere is far smaller than the wavelength, and a value for a range is a mean over photon energy. The dip is the lowest clear local minimum from 390 to 750 nm, and its place is only rough.", "These are the figures of the magnetic order that is given, and can change much with that order. The plasma energy and colour can be far off if the moments are false. Correlation, which makes the electrons of a narrow f band heavier, is left out, so the real plasma energies are probably lower. r²SCAN misplaces the f levels of Ce, so the transitions from or to them are unreliable.", "The lowest plasmon is taken as the first energy at which ε₁ rises through zero with an ε₂ under 2, or under 5 if that zero is sharp. The strongest peak of energy loss can lie far higher. Over 8 eV ε₁ often grazes zero, so the plasmon can be many eV wide, and another zero could have counted. Its energy hasn't been tested against measurement.", "The remaining notes are on the crystal's structure and ground state.", "r²SCAN leaves the 4f electron of trivalent Ce at the Fermi level, which can make an insulator a metal. A partly filled 4f shell has several states in r²SCAN, and a calculation can end in one that is up to 0.1 eV per atom above the lowest."], "caution": "The crystal's structure or ground state is in some doubt; see the notes after the results.", "values": {"unscreened_plasma_energy_of_free_electrons_eV": 2.78, "least_unscreened_plasma_energy_over_polarisations_eV": 2.34, "polarisation_of_plasmon_and_onset": "along c", "lowest_plasmon_eV": 13.1, "interband_onset_eV": null, "reflectance_percent": {"450 nm": 55, "550 nm": 54, "633 nm": 57, "650 nm": 58}, "permittivity_at_633_nm": {"ε1": -3.0, "ε2": 21}, "dip_in_reflectance": {"wavelength_nm": 510, "reflectance_percent": 52}, "interband_ε2": {"0.5 eV": 80, "0.75 eV": 51, "1 eV": 41, "1.25 eV": 35, "1.5 eV": 32, "2 eV": 21, "3 eV": 18, "5 eV": 6.7}, "plasmonic_quality_−ε1/ε2_at_633_nm": 0.14, "colour_CIELAB": {"L*": 79, "a*": 3, "b*": -1, "C*": 3}, "sunlight_absorbed_by_an_opaque_piece_percent": 39, "daylight_through_a_10_nm_film_percent": 23, "width_of_hyperbolic_range_eV": 0.0, "absorption_of_a_small_sphere_in_water_um2_per_um3": {"400 to 700 nm": 13, "700 to 1350 nm": 4.4}, "mean_interband_ε2_from_800_to_2500_nm": 45}, "structure": {"cell": {"a": 6.994, "c": 3.826}, "sites": [["Ce", "3f", 0.4177, 0, 0], ["Ni", "1a", 0, 0, 0], ["Ni", "2d", "1/3", "2/3", 0.5], ["Zn", "3g", 0.7676, 0, 0.5]], "relaxed_in": "r²SCAN", "starting_structure": "a calculated one from the Materials Project"}, "ground_state": {"method": "r²SCAN", "program": "dft", "energy_above_hull_meV_per_atom": 27, "magnetic_order": "ferromagnetic"}, "notes_on_the_results": {"notes": ["The free electrons' plasma energy is 2.78 eV (2.3 across c and 3.5 along c). The plasmon is given for light polarised along c, where the crystal conducts best. That polarisation's ε₁ first rises through zero at 1.06 eV, but with an ε₂ of 37 that is too damped to count as a plasmon. The lowest zero that is sharp, or has little loss, is the plasmon at 13.10 eV.", "For light polarised along c, the ε₂ of the transitions between bands is already over 1 at 0.3 eV, the lowest energy that is looked at, so no onset is given. A clear window, in which it stays under 1 just above the plasmon, is looked for only where the plasmon lies under 5 eV.", "At 633 nm, depending on the polarisation, it reflects 56% across c and 60% along c, a contrast of 5 points by the unrounded values.", "The absorption of a small sphere of it in water has no strong, clear peak between 0.5 and 5 eV, but rises to 76 μm² per μm³ by 5 eV. The sphere's plasmon needs ε₁ near −3.5 and a small ε₂.", "From 2.37 eV to 2.76 eV, ε₁ is negative for one polarisation and positive for another, and that is the widest of several such stretches. But to count as hyperbolic it has to be larger in size than ε₂ in both, and no such range is 0.05 eV wide. Within that stretch it comes nearest at 2.64 eV, where ε is 1.3 + 19i across c and −2.3 + 20i along c.", "The remaining notes are on the crystal's structure and ground state.", "DFT often gives a metal weak moments that the real one lacks, so this one's may not be real."]}, "run_times": {"this_property": ["r²SCAN single point with independent-particle optics (9 atoms, 637 k-points, 99 empty bands, spin-polarised): 77 min on 4 vCPUs (AMD EPYC)."]}}